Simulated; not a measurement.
{"material": "amorphous Al₄₀Ta₃₅Hf₂₅ oxide", "family": "amorphous high-κ oxides", "design": {"base": "Al", "second": "Hf", "second_percent": 25, "third": "Ta", "third_percent": 35, "fourth": null, "fourth_percent": 0, "nitrogen": 0}, "nominal_atomic_percent": {"Al": 13.45, "Hf": 8.4, "O": 66.39, "Ta": 11.76}, "method": "One cell of this glass, which learned potentials quenched from the melt and DFT then relaxed. One cell's values scatter about the glass's. Springs kept the hot anions from pairing. So fast a quench leaves more disorder than a real glass has, and the composition may really crystallise or unmix. VASP then calculated the cells in r²SCAN+rVV10 at one k-point, without spin. A cell counts as relaxed if no force is over 0.15 eV/Å. A learned potential proposes how the ions follow a strain or a field, and directions in which it slides are pinned. That can leave one cell's modulus a fifth too high. The moduli are Voigt's averages, an upper bound. Neighbours are counted within 1.32 times the cation's usual distance to its three nearest anions, and their means are over the cations. The mean bond length averages each kind of bond's median. The formation energy is from the elements' crystals and molecules, whose runs had their own cutoff and k-meshes, with no correction. The electrons' responses are plain r²SCAN's. The spectrum is of independent electrons on a finer mesh, with the empty bands raised by HSE06's shift. Tauc's line is fitted where α is 30,000 to 200,000 per cm, and no gap is given where it ends well below the cells' lowest transitions. The index is at 633 nm, from ε∞ in a finite field, with that spectrum's dispersion.", "check_against_measurements": {"summary": "Against measurements on dense films and bulk glasses of oxides and oxynitrides, this method's mean error, and its root-mean-square error in a change, were: density 1% low and 5% (45 cases); Young's modulus 18% low and 21% (29 cases); index 1% high and 3% (34 cases); dielectric constant κ 3% low and 37% (76 cases); Tauc gap 13% low and 23% (31 cases, and 1 with no value). Over amorphous materials of all sorts, they were 1% high and 2% for 50 bond lengths, and 1% high and 13% for 53 coordination numbers. No formation energy or thermal conductivity was compared.", "properties": {"density": {"bar": "met", "least_change_taken_as_resolved": "12%"}, "Young's modulus": {"bar": "missed, with an error in a change of 21% (23% among films), against a bar of 11% and 64% for predicting no change", "least_change_taken_as_resolved": "26%"}, "refractive index": {"bar": "missed, with an error in a change of 4.1% among films, against a bar of 3.5% and 19% for predicting no change", "least_change_taken_as_resolved": "7%"}, "dielectric constant κ": {"bar": "missed, with an error in a change of 37% (45% among films), against a bar of 15% and 90% for predicting no change", "least_change_taken_as_resolved": "57%"}, "Tauc gap": {"bar": "missed, with an error in a change of 23%, against a bar of 9% and 39% for predicting no change", "least_change_taken_as_resolved": "26%"}, "mean bond length": {"bar": "missed, with an error in a change of 2.7% among films, against a bar of 2% and 22% for predicting no change", "least_change_taken_as_resolved": "4%"}, "mean coordination number": {"bar": "missed, with an error in a change of 13% (15% among films), against a bar of 10% and 69% for predicting no change", "least_change_taken_as_resolved": "17%"}}}, "atoms_in_the_cell": {"Al": 14, "Hf": 8, "O": 67, "Ta": 12}, "density_g_per_cm3": 6.986, "youngs_modulus_gpa": 144.308, "mean_coordination": 5.529, "mean_bond_length_angstrom": 1.969, "formation_energy_ev_per_atom": -3.27, "bulk_modulus_gpa": 132.691, "shear_modulus_gpa": 54.714, "failures": [], "structure_from_the_learned_potential": {"cubic_cell_side_angstrom": 10.646, "positions_angstrom": {"Al": [[4.737, 2.98, 1.674], [1.093, 4.583, 8.367], [6.531, 5.521, 2.489], [2.096, 2.162, 10.344], [2.167, 8.066, 4.889], [0.216, 5.848, 3.936], [0.79, 7.977, 1.882], [4.352, 3.756, 9.761], [8.772, 4.694, 7.705], [1.928, 7.673, 8.084], [8.978, 9.07, 0.716], [10.384, 6.49, 9.896], [9.778, 1.616, 1.158], [0.909, 4.014, 5.862]], "Hf": [[5.961, 9.814, 10.077], [9.337, 8.878, 4.318], [3.38, 10.473, 2.358], [7.627, 6.176, 5.353], [1.933, 4.926, 1.063], [5.007, 0.138, 7.231], [0.87, 2.931, 3.105], [3.751, 5.242, 3.937]], "O": [[7.038, 2.141, 3.564], [3.693, 7.243, 4.539], [7.325, 8.283, 4.94], [2.774, 9.675, 4.254], [5.176, 4.363, 2.636], [6.704, 5.67, 9.228], [5.886, 6.667, 6.546], [3.458, 2.454, 8.881], [5.383, 7.684, 9.447], [1.672, 5.392, 4.921], [7.861, 3.263, 8.42], [9.397, 7.937, 9.868], [8.089, 10.171, 3.372], [5.302, 9.659, 3.447], [1.602, 8.445, 6.476], [7.749, 4.81, 3.69], [2.074, 1.165, 3.188], [10.237, 4.104, 4.557], [4.177, 4.016, 5.396], [2.187, 3.952, 7.156], [3.299, 6.697, 7.52], [4.044, 10.126, 8.95], [2.788, 7.953, 9.793], [3.355, 3.309, 0.593], [0.801, 2.303, 1.122], [9.567, 9.193, 6.384], [8.656, 1.979, 5.882], [7.351, 8.565, 0.232], [4.712, 9.069, 6.255], [3.061, 0.765, 0.56], [3.932, 5.544, 10.084], [6.644, 0.326, 1.027], [8.001, 4.364, 6.073], [2.649, 3.955, 2.824], [0.402, 4.896, 2.381], [5.698, 6.795, 1.477], [7.666, 5.176, 1.166], [5.902, 6.37, 4.041], [4.836, 4.331, 8.079], [1.353, 2.462, 5.074], [9.223, 5.181, 9.542], [10.418, 4.208, 7.257], [1.829, 9.311, 1.344], [5.806, 3.324, 0.116], [6.831, 0.165, 6.357], [5.628, 2.19, 6.979], [9.059, 0.553, 8.326], [9.577, 0.008, 0.648], [0.862, 6.317, 8.557], [9.441, 6.782, 4.588], [9.578, 2.212, 2.946], [4.734, 1.409, 2.51], [6.333, 0.731, 8.868], [0.764, 6.675, 0.642], [0.825, 0.654, 6.763], [3.414, 1.095, 6.253], [1.026, 7.533, 3.598], [1.365, 3.951, 9.936], [3.083, 6.425, 1.869], [9.723, 8.37, 2.162], [1.358, 0.732, 9.458], [4.376, 9.203, 0.811], [8.639, 2.674, 0.376], [0.935, 9.051, 8.86], [7.067, 8.962, 8.325], [8.41, 6.527, 7.447], [0.187, 10.27, 4.378]], "Ta": [[7.615, 1.488, 7.466], [2.438, 9.915, 10.072], [5.421, 8.23, 4.788], [7.647, 4.051, 10.373], [10.458, 10.112, 7.69], [7.636, 7.413, 9.072], [8.466, 3.152, 4.4], [3.874, 2.94, 6.921], [4.942, 6.233, 8.107], [6.582, 0.452, 2.845], [1.691, 0.501, 5.026], [4.225, 7.204, 0.494]]}}, "structure_relaxed_by_dft": {"cubic_cell_side_angstrom": 10.627, "positions_angstrom": {"Al": [[4.69, 2.988, 1.681], [1.083, 4.578, 8.341], [6.539, 5.519, 2.49], [2.077, 2.139, 10.305], [2.166, 8.048, 4.871], [0.215, 5.835, 3.928], [0.776, 7.95, 1.878], [4.349, 3.729, 9.722], [8.757, 4.696, 7.693], [1.924, 7.652, 8.066], [8.95, 9.05, 0.723], [10.354, 6.484, 9.868], [9.764, 1.612, 1.168], [0.921, 4.007, 5.846]], "Hf": [[5.933, 9.829, 10.078], [9.309, 8.88, 4.335], [3.366, 10.457, 2.352], [7.625, 6.174, 5.351], [1.927, 4.892, 1.041], [5.015, 0.128, 7.228], [0.881, 2.923, 3.106], [3.745, 5.233, 3.907]], "O": [[7.006, 2.158, 3.594], [3.687, 7.227, 4.52], [7.322, 8.268, 4.934], [2.762, 9.648, 4.233], [5.181, 4.367, 2.618], [6.696, 5.67, 9.217], [5.875, 6.684, 6.543], [3.459, 2.422, 8.841], [5.378, 7.66, 9.445], [1.694, 5.366, 4.884], [7.833, 3.28, 8.406], [9.361, 7.926, 9.847], [8.07, 10.161, 3.365], [5.296, 9.645, 3.455], [1.634, 8.438, 6.465], [7.761, 4.828, 3.684], [2.057, 1.151, 3.176], [10.237, 4.094, 4.547], [4.182, 4.003, 5.362], [2.196, 3.962, 7.142], [3.278, 6.655, 7.501], [4.046, 10.095, 8.944], [2.797, 7.919, 9.769], [3.341, 3.291, 0.56], [0.802, 2.312, 1.113], [9.561, 9.215, 6.415], [8.667, 1.972, 5.881], [7.323, 8.561, 0.223], [4.68, 9.05, 6.257], [3.035, 0.754, 0.544], [3.943, 5.52, 10.063], [6.63, 0.345, 1.03], [7.981, 4.351, 6.065], [2.678, 3.901, 2.784], [0.419, 4.886, 2.381], [5.7, 6.803, 1.507], [7.675, 5.197, 1.164], [5.892, 6.349, 4.053], [4.832, 4.31, 8.047], [1.388, 2.462, 5.071], [9.227, 5.15, 9.518], [10.401, 4.206, 7.226], [1.821, 9.275, 1.34], [5.795, 3.324, 0.119], [6.823, 0.17, 6.331], [5.628, 2.19, 6.955], [9.031, 0.59, 8.349], [9.567, 0.0, 0.656], [0.848, 6.307, 8.531], [9.449, 6.779, 4.604], [9.563, 2.202, 2.945], [4.707, 1.413, 2.504], [6.321, 0.75, 8.855], [0.759, 6.655, 0.631], [0.805, 0.674, 6.74], [3.418, 1.068, 6.229], [1.042, 7.505, 3.58], [1.358, 3.924, 9.896], [3.077, 6.388, 1.868], [9.69, 8.335, 2.162], [1.32, 0.713, 9.418], [4.361, 9.183, 0.82], [8.621, 2.664, 0.39], [0.94, 9.015, 8.863], [6.989, 8.979, 8.291], [8.393, 6.518, 7.432], [0.177, 10.247, 4.373]], "Ta": [[7.6, 1.507, 7.452], [2.424, 9.87, 10.057], [5.406, 8.205, 4.8], [7.634, 4.049, 10.359], [10.446, 10.137, 7.733], [7.583, 7.434, 9.048], [8.454, 3.151, 4.402], [3.864, 2.92, 6.881], [4.926, 6.21, 8.097], [6.556, 0.466, 2.857], [1.696, 0.494, 5.024], [4.227, 7.181, 0.504]]}}, "run_times": ["melt and quench on the learned potential PET-MAD-S 1.6 (with VASP's single points, to correct its pressure), 6 runs (96 to 104 atoms): 4,913 to 7,340 s each on 4 vCPUs (AMD EPYC).", "r²SCAN+rVV10 relaxation in VASP, 6 runs (96 to 104 atoms): 397 to 1,496 s each on 16 vCPUs (AMD EPYC, Intel Xeon).", "r²SCAN response to a field in VASP, 4 runs (98 to 104 atoms): 1,043 to 2,300 s each on 16 vCPUs (AMD EPYC, Intel Xeon).", "r²SCAN+rVV10 force constants in VASP, 4 runs (98 to 104 atoms): 430 to 864 s each on 16 vCPUs (AMD EPYC, Intel Xeon).", "r²SCAN+rVV10 elastic constants in VASP, 6 runs (96 to 104 atoms): 739 to 1,585 s each on 16 vCPUs (AMD EPYC, Intel Xeon).", "HSE06 levels in VASP, 4 runs (98 to 104 atoms): 124 to 201 s each on 16 vCPUs (AMD EPYC, Intel Xeon).", "r²SCAN optical spectrum in VASP, 4 runs (98 to 104 atoms): 492 to 1,005 s each on 16 vCPUs (AMD EPYC, Intel Xeon)."]}